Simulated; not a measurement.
{"material": "amorphous Zr₇₅Ba₂₅ oxynitride with 13% N", "nominal_atomic_percent": {"Ba": 9.46, "N": 8.08, "O": 54.09, "Zr": 28.37}, "how_its_cells_were_made": "The learned potential PET-MAD-S 1.6 cooled 6 melts of about 99 atoms (starting temperature 4200 to 4500 K) at 91 to 99 K/ps, with its pressure corrected to DFT's, to 45% of their starting temperature, and then to 300 K in a few ps. VASP, in r²SCAN+rVV10 without spin, then relaxed each glass's atoms and volume at 0 K. Springs kept the hot anions from pairing. So fast a quench leaves more disorder than a real glass has, and the composition may really crystallise or unmix.", "cell": "Number 1 of 6. One cell's values scatter about the glass's.", "atoms_in_the_cell": {"Ba": 9, "N": 8, "O": 53, "Zr": 28}, "structure": {"method": "A learned potential's quench, last relaxed in r²SCAN+rVV10 by our DFT code.", "cubic_cell_side_angstrom": 11.289, "positions_angstrom": {"Ba": [[10.32, 7.78, 4.78], [4.22, 8.83, 2.02], [3.55, 2.39, 7.4], [7.67, 8.79, 7.5], [6.68, 5.4, 6.98], [11.02, 3.51, 5.92], [9.92, 4.38, 1.89], [1.72, 0.0, 4.75], [10.83, 0.23, 9.26]], "N": [[0.72, 10.9, 1.95], [0.14, 2.35, 3.4], [8.66, 2.22, 5.72], [6.47, 0.63, 3.74], [3.57, 5.58, 6.32], [5.91, 2.07, 0.76], [10.39, 5.15, 10.67], [5.01, 8.78, 6.37]], "O": [[3.74, 3.7, 10.01], [2.83, 1.74, 2.04], [7.61, 0.02, 10.47], [3.15, 5.14, 2.43], [5.21, 1.35, 9.46], [5.45, 3.52, 5.89], [3.96, 11.17, 0.67], [2.02, 5.74, 9.91], [5.87, 10.43, 8.47], [1.8, 10.2, 8.37], [3.77, 11.28, 6.48], [2.73, 3.28, 4.68], [6.09, 1.07, 6.36], [0.66, 6.64, 6.78], [9.8, 10.87, 4.08], [6.18, 8.73, 11.1], [7.98, 6.97, 5.2], [7.96, 2.67, 2.66], [1.38, 3.88, 8.1], [1.3, 1.77, 10.49], [2.91, 7.71, 8.15], [6.99, 6.07, 1.72], [6.39, 10.71, 1.38], [4.89, 6.63, 4.15], [1.42, 4.13, 0.78], [5.07, 2.96, 3.17], [10.0, 9.12, 11.07], [8.19, 7.35, 10.78], [7.81, 3.62, 0.07], [0.53, 5.12, 3.58], [8.84, 10.95, 1.69], [6.49, 5.32, 9.59], [6.11, 9.01, 3.79], [4.16, 6.94, 11.05], [11.09, 7.66, 2.39], [8.63, 0.01, 7.88], [7.2, 2.93, 8.75], [11.24, 0.97, 6.53], [1.84, 7.55, 0.83], [5.24, 4.72, 0.54], [3.97, 9.49, 9.89], [0.47, 7.89, 9.4], [2.48, 7.77, 3.76], [10.36, 9.36, 6.86], [9.88, 1.86, 0.8], [10.27, 2.91, 9.17], [2.15, 9.01, 6.0], [4.03, 10.86, 3.67], [1.65, 9.88, 11.04], [7.67, 10.23, 5.49], [6.67, 4.76, 3.97], [8.13, 8.45, 2.37], [9.01, 5.92, 8.46]], "Zr": [[0.82, 8.71, 7.48], [5.71, 3.22, 10.31], [4.37, 4.56, 4.53], [6.84, 7.03, 3.62], [5.48, 10.77, 10.59], [6.91, 2.41, 4.77], [6.51, 3.94, 2.02], [1.81, 3.33, 2.89], [3.58, 7.55, 5.56], [9.44, 0.35, 6.01], [10.48, 0.85, 2.5], [4.9, 1.01, 2.32], [5.38, 10.64, 5.24], [7.73, 10.31, 3.43], [10.0, 6.94, 9.92], [7.89, 1.33, 0.8], [8.04, 9.28, 0.52], [1.55, 6.53, 2.64], [6.25, 6.56, 11.11], [2.5, 8.1, 10.19], [6.9, 0.96, 8.15], [0.27, 9.1, 1.05], [0.7, 3.72, 10.05], [2.12, 5.75, 7.77], [3.82, 9.77, 7.8], [3.24, 5.07, 0.16], [8.79, 4.15, 9.61], [2.05, 0.51, 0.57]]}}, "density": {"method": "The volume that VASP's r²SCAN+rVV10 gave after the learned potential's quench.", "known_error": "It was 4% from the measured density (root mean square) in 45 oxide glasses and dense films.", "g_per_cm3": 5.48}, "thermal_conductivity": {"method": "Calculated by the harmonic theory of Allen and Feldman, in r²SCAN+rVV10 without spin, by our plane-wave PAW DFT code. That relaxed the cell's atoms again at its volume, to 0.003 eV/Å, and found its force constants by perturbation theory, at 500 eV and Γ. They were interpolated to 4×4×4 wavevectors, with the long-ranged forces of the Born charges. A mode's diffusivity sums its couplings to the others by the heat flux, and we gave that sum's delta function a Gaussian's standard deviation of 1 meV, which is four spacings of the lower half of the modes. The modes have Bose–Einstein statistics, and the structure is frozen at every temperature. Anharmonicity, the long free paths of sound waves, any electrons' heat and a film's interfaces are left out.", "known_error": "It usually reads low, and it failed its check on films. For about 55 bulk oxide glasses at room temperature, it gave a median 0.8 of the measured value, and 0.65 to 1.1 for eight in ten. About a quarter of those were measured as diffusivities, which we multiplied by our own heat capacities. For 19 oxide and nitride films the median was 0.8 too, but that range was 0.5 to 1.6, and it predicted the changes between one laboratory's films no better than assuming none. In–Zn and In–Ga–Zn oxides read 0.45 to 0.75, and no oxide of Hf or Zr could be checked. Other temperatures are nearly unchecked, and the cold values can be much lower still, as Si₃N₄'s was at 100 K.", "at_300_k_w_per_m_k": 0.759, "along_x_y_and_z_at_300_k_w_per_m_k": [0.77, 0.813, 0.694], "by_temperature_w_per_m_k": {"100 K": 0.395, "150 K": 0.538, "200 K": 0.64, "250 K": 0.71, "300 K": 0.759, "400 K": 0.818, "500 K": 0.85, "600 K": 0.869}}, "dielectric_response": {"method": "Perturbation theory in r²SCAN+rVV10 by our DFT code, on a shifted 2×2×2 mesh, with the ions' part from the harmonic modes at Γ. One soft mode can dominate that part in a cell.", "known_error": "These weren't themselves checked against measurements. In 356 oxide cells both constants were a median 2% above those of a method in VASP, whose static constant erred by about 25% against measured oxides. That one was 1.6 to 1.8 times too high for five of nine films with much La or Zr, and only 0.4 to 0.6 of the four highest measured constants, those of Nb₂O₅, SrTa₂O₆, LaLuO₃ and a bismuth borate.", "electronic_dielectric_constant": 4.6, "static_dielectric_constant": 22.6, "mean_born_charges_e": {"Ba": 2.85, "N": -3.04, "O": -2.52, "Zr": 4.72}}, "run_times": ["r²SCAN+rVV10 relaxation, perturbation theory with a field and Allen–Feldman sums in our DFT code (98 atoms): 558 s on 16 vCPUs (AMD EPYC)."]}